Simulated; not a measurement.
{"formula": "C11H9N5S", "space_group": "P-1", "property": "electric field gradients and quadrupole couplings", "method": {"name": "r²SCAN+rVV10", "program": "dft", "known_error": "In our tests on 74 crystals, 83 quadrupole couplings of various elements lay typically 10% from the measured ones, and within 25% four times in five, though small ones can be far off."}, "notes": ["The gradients are for atoms at rest. Vzz is the tensor's principal value of largest size. A coupling is the size of eQVzz/h, for the isotope's tabulated quadrupole moment Q (Stone, IAEA, INDC(NDS)-0833, 2021). A site's number counts its element's sites in the structure's order.", "Our tests had no ²H, and no ¹⁴N in a molecule. Where water or a CH₃, NH₃ or NH₄ group turns, a measured coupling is an average, and can be far smaller."], "caution": "Some of these results are doubtful; see the notes after them.", "values": {"sites": {"C1": {"Vzz_1e21_V_per_m2": 1.44, "asymmetry": 0.4}, "C2": {"Vzz_1e21_V_per_m2": -2.61, "asymmetry": 0.04}, "C3": {"Vzz_1e21_V_per_m2": 3.18, "asymmetry": 0.14}, "C4": {"Vzz_1e21_V_per_m2": 3.22, "asymmetry": 0.3}, "C5": {"Vzz_1e21_V_per_m2": -1.78, "asymmetry": 0.05}, "C6": {"Vzz_1e21_V_per_m2": 3.02, "asymmetry": 0.31}, "C7": {"Vzz_1e21_V_per_m2": 3.25, "asymmetry": 0.5}, "C8": {"Vzz_1e21_V_per_m2": -2.0, "asymmetry": 0.09}, "C9": {"Vzz_1e21_V_per_m2": -3.8, "asymmetry": 0.08}, "C10": {"Vzz_1e21_V_per_m2": 3.09, "asymmetry": 0.29}, "C11": {"Vzz_1e21_V_per_m2": 3.05, "asymmetry": 0.06}, "H1": {"Vzz_1e21_V_per_m2": 2.84, "asymmetry": 0.04, "isotope": "2H", "quadrupole_coupling_size_MHz": 0.196, "highest_NQR_line_MHz": 0.149}, "H2": {"Vzz_1e21_V_per_m2": 2.83, "asymmetry": 0.04, "isotope": "2H", "quadrupole_coupling_size_MHz": 0.196, "highest_NQR_line_MHz": 0.149}, "H3": {"Vzz_1e21_V_per_m2": 2.83, "asymmetry": 0.04, "isotope": "2H", "quadrupole_coupling_size_MHz": 0.195, "highest_NQR_line_MHz": 0.148}, "H4": {"Vzz_1e21_V_per_m2": 2.89, "asymmetry": 0.07, "isotope": "2H", "quadrupole_coupling_size_MHz": 0.2, "highest_NQR_line_MHz": 0.153}, "H5": {"Vzz_1e21_V_per_m2": 2.73, "asymmetry": 0.04, "isotope": "2H", "quadrupole_coupling_size_MHz": 0.188, "highest_NQR_line_MHz": 0.143}, "H6": {"Vzz_1e21_V_per_m2": 2.86, "asymmetry": 0.19, "isotope": "2H", "quadrupole_coupling_size_MHz": 0.198, "highest_NQR_line_MHz": 0.157}, "H7": {"Vzz_1e21_V_per_m2": 2.59, "asymmetry": 0.06, "isotope": "2H", "quadrupole_coupling_size_MHz": 0.179, "highest_NQR_line_MHz": 0.137}, "H8": {"Vzz_1e21_V_per_m2": 2.81, "asymmetry": 0.08, "isotope": "2H", "quadrupole_coupling_size_MHz": 0.194, "highest_NQR_line_MHz": 0.15}, "H9": {"Vzz_1e21_V_per_m2": 2.77, "asymmetry": 0.07, "isotope": "2H", "quadrupole_coupling_size_MHz": 0.191, "highest_NQR_line_MHz": 0.147}, "N1": {"Vzz_1e21_V_per_m2": -8.64, "asymmetry": 0.82, "Vzz_axis": "at 35° to its shortest bond (to C)", "isotope": "14N", "quadrupole_coupling_size_MHz": 4.27, "highest_NQR_line_MHz": 4.08}, "N2": {"Vzz_1e21_V_per_m2": -11.2, "asymmetry": 0.52, "Vzz_axis": "at 42° to its shortest bond (to C)", "isotope": "14N", "quadrupole_coupling_size_MHz": 5.52, "highest_NQR_line_MHz": 4.86}, "N3": {"Vzz_1e21_V_per_m2": -7.21, "asymmetry": 0.56, "Vzz_axis": "along a", "isotope": "14N", "quadrupole_coupling_size_MHz": 3.56, "highest_NQR_line_MHz": 3.17}, "N4": {"Vzz_1e21_V_per_m2": -6.9, "asymmetry": 0.86, "Vzz_axis": "along a", "isotope": "14N", "quadrupole_coupling_size_MHz": 3.41, "highest_NQR_line_MHz": 3.29}, "N5": {"Vzz_1e21_V_per_m2": -7.24, "asymmetry": 0.2, "Vzz_axis": "towards a neighbouring C", "isotope": "14N", "quadrupole_coupling_size_MHz": 3.58, "highest_NQR_line_MHz": 2.86}, "S": {"Vzz_1e21_V_per_m2": 21.8, "asymmetry": 0.69, "isotope": "33S", "quadrupole_coupling_size_MHz": 36.5, "highest_NQR_line_MHz": 19.6}}}, "structure": {"cell": {"a": 6.665, "b": 7.62, "c": 11.279, "alpha": 91.15, "beta": 94.48, "gamma": 104.72}, "sites": [["C", "2i", 0.1027, 0.3201, 0.1751], ["C", "2i", 0.1666, 0.5197, 0.1857], ["C", "2i", 0.2214, 0.2986, 0.5863], ["C", "2i", 0.2246, 0.1937, 0.6841], ["C", "2i", 0.2629, 0.8019, 0.2716], ["C", "2i", 0.2748, 0.4885, 0.5998], ["C", "2i", 0.275, 0.6022, 0.4973], ["C", "2i", 0.2777, 0.2778, 0.7982], ["C", "2i", 0.28, 0.1681, 0.8981], ["C", "2i", 0.3299, 0.4676, 0.8132], ["C", "2i", 0.3306, 0.5714, 0.7138], ["H", "2i", 0.0234, 0.7319, 0.7686], ["H", "2i", 0.0498, 0.2787, 0.0829], ["H", "2i", 0.1787, 0.2345, 0.4982], ["H", "2i", 0.1854, 0.0471, 0.6733], ["H", "2i", 0.2298, 0.2607, 0.2052], ["H", "2i", 0.2664, 0.9107, 0.1001], ["H", "2i", 0.3281, 0.7491, 0.5109], ["H", "2i", 0.3669, 0.5315, 0.9017], ["H", "2i", 0.3765, 0.7185, 0.7237], ["N", "2i", 0.1854, 0.6299, 0.0984], ["N", "2i", 0.2132, 0.5217, 0.3948], ["N", "2i", 0.2148, 0.6165, 0.2941], ["N", "2i", 0.2433, 0.7997, 0.152], ["N", "2i", 0.2822, 0.0768, 0.9786], ["S", "2i", 0.3252, 0.9834, 0.3647]], "relaxed_in": "r²SCAN+rVV10", "starting_structure": "a measured one from the Crystallography Open Database"}, "ground_state": {"method": "r²SCAN+rVV10", "program": "dft", "energy_above_hull_meV_per_atom": 277, "magnetic_order": "none"}, "notes_on_the_results": {"notes": ["By Löwdin's projections, N1's p orbital along the axis of Vzz holds 1.54 electrons, and the two across it 1.12 each on average; N2's p orbital along the axis of Vzz holds 1.58 electrons, and the two across it 1.09 each on average; N5's p orbital along the axis of Vzz holds 1.48 electrons, and the two across it 1.13 each on average. These counts move charge from anions to cations, so they compare only between sites with like neighbours, and to about 0.03 electron. In our tests such counts followed large changes of a gradient, but not always those of about 10%.", "Where the asymmetry is near 1, Vzz's sign and axis say little.", "The remaining notes are on the crystal's structure and ground state.", "Its volume ends 6% smaller than in the measured structure from which it began. The calculation leaves out thermal and zero-point expansion.", "In our tests on crystals of molecules, so narrow a gap in r²SCAN+rVV10 was typically 25 to 40% narrower than HSE06's, which may itself be too narrow."]}, "run_times": {"this_property": ["r²SCAN+rVV10 single point with electric field gradients (52 atoms, 80 k-points): 20 s on 16 vCPUs (AMD EPYC).", "r²SCAN+rVV10 single point (52 atoms, 80 k-points): 34 s on 16 vCPUs (AMD EPYC).", "Together these used 14 vCPU-minutes."]}}